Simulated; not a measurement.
{"formula": "Sr2CeCrO6", "space_group": "P2_1/c", "property": "effective masses", "method": {"name": "r²SCAN+U without spin–orbit coupling or phonons, as the bare bands' conductivity masses, averaged over each edge's carriers at 300 K", "program": "The DFT code and BoltzTraP2 26.3.1"}, "notes": ["A carrier's mass is the harmonic mean over directions.", "The distance to the next band is the least at one k-point, among the states within 0.1 eV of the edge.", "A density-of-states mass is that of one band with both spins which would hold as many carriers.", "The moments are held in their order, which a real crystal may have lost at 300 K. Another order, even of nearly the same energy, can halve or double a heavy mass.", "Values are capped at 50 mₑ. A heavier mass is only rough, and the interpolation's noise can make it far too light.", "These masses can depend strongly on the U, and with the same U two codes differed by a quarter in one of our tests. Real carriers in such a crystal may hop as small polarons, which are left out.", "Coordinates of k are in the reciprocal axes of the conventional cell.", "The remaining notes are on the crystal's structure and ground state.", "r²SCAN+U can choose the wrong magnetic order, or give one to a crystal that really has none."], "caution": "Some of these results are doubtful; see the notes after them.", "structure": {"cell": {"a": 5.79, "b": 5.774, "c": 9.939, "beta": 125.34}, "sites": [["Sr", "4e", 0.2595, 0.0269, 0.7515], ["Ce", "2a", 0, 0, 0], ["Cr", "2d", 0.5, 0, 0.5], ["O", "4e", 0.2012, 0.0138, 0.2713], ["O", "4e", 0.2732, 0.7104, 0.0383], ["O", "4e", 0.3389, 0.2408, 0.0379]], "relaxed_in": "r²SCAN+U (U = 1 eV on Ce and 1 eV on Cr)", "starting_structure": "a calculated one from the Alexandria database"}, "values": {"electron_mass_mₑ": 13, "electron_masses_by_direction_mₑ": {"normal to the ab plane": 6.6, "along b": 18, "along a": "over 50"}, "electron_density_of_states_mass_mₑ": 9.3, "effective_density_of_conduction_states_at_300_K_per_cm3": 7.2e+20, "conduction_bottom_at": "near k = (0.5, 0.44, 0)", "distance_to_the_next_conduction_band_of_its_spin_eV": 0.0, "distance_to_the_conduction_bottom_of_the_other_spin_eV": 1.14, "hole_mass_mₑ": 3.0, "hole_masses_by_direction_mₑ": {"along b": 1.9, "along a": 2.2, "normal to the ab plane": "over 50"}, "hole_density_of_states_mass_mₑ": 4.5, "effective_density_of_valence_states_at_300_K_per_cm3": 2.4e+20, "valence_top_at": "zone-boundary point k = (0.5, 0.5, −0.5)", "distance_to_the_next_valence_band_of_its_spin_eV": 0.0, "distance_to_the_valence_top_of_the_other_spin_eV": 0.71}, "ground_state": {"method": "r²SCAN+U", "program": "dft", "energy_above_hull_meV_per_atom": 71, "magnetic_order": "ferromagnetic"}, "notes_on_the_results": {"notes": ["Electrons, whose edge lies at a point near k = (0.5, 0.44, 0): 6.64 mₑ normal to the ab plane, 17.8 along b and 58 along a, with a harmonic mean of 13.4. Their density-of-states mass, that of one band with both spins which would hold as many carriers as all their valleys do, is 9.33 mₑ. At the edge's own wavevector, the next band of its spin lies 0.01 eV higher. Among the states within 0.1 eV of the edge, that vertical distance falls to zero. The other spin's edge lies about 1.14 eV higher.", "Holes, whose edge lies at the zone-boundary point k = (0.5, 0.5, −0.5): 1.87 mₑ along b, 2.24 along a and 85 normal to the ab plane, with a harmonic mean of 3.02. Their density-of-states mass, that of one band with both spins which would hold as many carriers as all their valleys do, is 4.45 mₑ. Two bands of one spin meet at the edge, to within 5 meV. The other spin's edge lies about 0.71 eV lower.", "The gap of these bands, 0.85 eV, is well under HSE06's, 2.53, but HSE06 can overstate the gaps of such compounds, so either may be the nearer.", "The conduction band may be cerium's 4f, which r²SCAN misplaces.", "The remaining notes are on the crystal's structure and ground state.", "Learned potentials relaxed some other structures of this formula and put them higher, and DFT didn't calculate them, so one may still be lower.", "In our tests on oxides of tetravalent or pentavalent Cr, so narrow a gap in r²SCAN with a U was typically a quarter of HSE06's. So it may be several times too narrow, though the only one that we could set against measurement was too wide."], "on_the_method": {"known_error": "We have no test on magnets or on bands as narrow as its electrons' and holes', whose masses depend strongly on the functional and the U, and whose real carriers often hop as small polarons."}}, "run_times": {"this_property": ["r²SCAN+U single point with band energies, 5 runs (20 atoms, 192 k-points, spin-polarised): from 2.3 min to 3.6 min (both of those: bands at 320 k-points) on 16 vCPUs (Intel Xeon), summing to 15 min.", "BoltzTraP2, band interpolation and Boltzmann transport (20 atoms, 6 bands, 574 irreducible k-points): 7 s on 4 vCPUs (AMD EPYC).", "Together these used 4.1 vCPU-hours."]}}